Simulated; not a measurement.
{"formula": "NiScF6", "space_group": "R-3", "property": "refractive index and optical absorption", "method": {"name": "r²SCAN+U by independent particles, moved to HSE06's gap, without excitons, local fields, phonons or spin–orbit coupling", "program": "dft", "known_error": "We have no test on magnets, and in our tests on 54 other crystals with direct gaps over 1.2 eV, it missed the refractive index measured below the gap by 3% on average."}, "notes": ["In a magnet one shift for all transitions is crude, and those within an ion's own shell, which colour many such crystals, are missing.", "The onsets share the error of HSE06's gap. In our tests on 44 magnetic insulators of 3d metals, HSE06 missed the measured gap, mostly an edge of absorption, by 0.7 eV on average, and was usually too wide.", "The remaining notes are on the crystal's structure and ground state.", "In our tests on five chlorides and bromides, the gap in r²SCAN with a U was up to 1.5 eV too narrow. We have tested no fluoride, whose gap may be several eV too narrow.", "r²SCAN+U can choose the wrong magnetic order, or give one to a crystal that really has none."], "structure": {"cell": {"a": 5.159, "c": 13.523}, "sites": [["Ni", "3a", 0, 0, 0], ["Sc", "3b", 0, 0, 0.5], ["F", "18f", 0.06, 0.3454, 0.5861]], "relaxed_in": "r²SCAN+U (U = 2.4 eV on Ni)", "starting_structure": "a calculated one from the Open Quantum Materials Database"}, "values": {"refractive_index_at_long_wavelengths": 1.59, "electronic_permittivity": 2.52, "refractive_index_at_589_nm": 1.62, "refractive_index_at_589_nm_by_polarisation": {"across c": 1.62, "along c": 1.63}, "birefringence_at_long_wavelengths": 0.006, "birefringence_at_589_nm": 0.008, "abbe_number": 20, "onset_of_direct_absorption_at_1_per_μm_eV": 3.68, "onset_above_band_gap_eV": 0.11, "onset_of_direct_absorption_at_10_per_μm_eV": 3.83, "direct_absorption_at_589_nm_per_μm": 0, "efficiency_of_an_ideal_solar_cell_0.5_μm_thick_by_direct_absorption_percent": 0.6}, "ground_state": {"method": "r²SCAN+U", "program": "dft", "energy_above_hull_meV_per_atom": 31, "magnetic_order": "antiferromagnetic"}, "notes_on_the_results": {"notes": ["Every transition is moved up by 1.73 eV, which makes the least direct gap 3.66 eV, as in HSE06. The band gap in HSE06 is 3.57 eV, and without phonons nothing is absorbed between the two.", "The transition across r²SCAN+U's least direct gap is forbidden or nearly so: its Kane energy 2|p|²/m is under 0.01 eV. No transition at that point up to 3.0 eV higher has a mean Kane energy of 1 eV.", "The polarisations' onsets lie close together: their spread, from where one reaches 1 per μm to where all do, is 0.01 eV.", "Up to 11 eV, the mean ε₂, smoothed by 0.1 eV, has 5 peaks, of which the lowest in energy and the most prominent are 1.7 at 4.2 eV, 2.0 at 5.9 eV, 4.3 at 7.8 eV and 2.4 at 9.8 eV."]}, "run_times": {"this_property": ["HSE06 single point (16 atoms, 32 k-points, spin-polarised): 21 s on 16 vCPUs (AMD EPYC).", "r²SCAN+U single point with independent-particle optics, 2 runs (16 atoms, 196 k-points, spin-polarised): 16 s (1 k-point for the optics, 43 empty bands) and 5.0 min (67 empty bands, k·p interpolation between the k-points) on 16 vCPUs (AMD EPYC).", "Together these used 90 vCPU-minutes."]}}